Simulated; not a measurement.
{"pair": "Nb–Ir", "atomic_numbers": [41, 77], "series": ["Short-range repulsion between Nb and another atom", "Short-range repulsion between Ir and another atom"], "about": "The energy of two neutral atoms as they're pushed together, over that of the separate atoms in the same method. It sets how an ion scatters and slows in plasma etching, sputtering and implantation. Each value is that of the lowest electronic state found with the nuclei at rest. A real collision can be too fast to stay in that state, and can eject electrons, and in a solid the neighbours change the last few eV.", "method": "All-electron calculations in PySCF, spin-unrestricted, with scalar relativity (spin-free X2C), Gaussian nuclei, density fitting and no spin–orbit coupling. The basis is Dyall's uncontracted all-electron triple-zeta one, to which we added even-tempered diffuse functions, and d and f functions in its gaps. It has no counterpoise correction. Of the functionals, r²SCAN is the main one, and only ωB97M-V has a term for dispersion.", "search": "At each distance r²SCAN searched the spins and the numbers of filled σ, π, δ and φ orbitals, in the like double-zeta basis, with real orbitals and the symmetry C2v. It moved one electron at a time, tried the neighbouring distances' configurations and orbitals, and tried opposite spins on the two atoms. The other methods ranked up to twelve of its configurations within 2 eV of its lowest, in that basis. Its own lowest few and each of theirs were then run in the triple-zeta basis, where each method gives its lowest. They all start from r²SCAN's orbitals, so they can miss a state that it puts higher or lacks, as where Hartree–Fock would part the two spins further, or slide into another of the same symmetry. No solution's stability was tested, so one may be a saddle point, and too high. For each free atom, up to eight within 2 eV were run in every method. A d-block atom was also run from every high-spin filling of its s and d orbitals, and of their hybrids. Under about 100 eV, Hartree–Fock then made a like search of its own for the pair, and gives the lower of its two results. MP2 and CCSD(T) weren't run on that search's states.", "correlated_methods": "CCSD(T) is unrestricted MP2 in the triple-zeta basis, plus the difference between CCSD(T) and MP2 in the double-zeta one, without its highest empty orbitals. For the pair it's the lowest over the configurations that are lowest in r²SCAN, ωB97M-V or MP2. A run with an amplitude over 0.6 has broken down, and isn't counted, for the pair or for an atom. CCSD(T) also needs the same Hartree–Fock determinant in both bases. So under 100 eV it isn't given where a jump in the difference between their MP2 correlation energies suggests otherwise, as at about 0.2% of points. MP2 and CCSD(T) correlate the outer 44 of the 118 electrons, and are given only at distances where a gap still lies between those and the rest. In MP2 tests of four heavy pairs that freeze shallow shells, that raised the repulsion by up to 4% at 20 to 110 eV, and by up to 16% at a few eV.", "formulas": "ZBL, Kr–C and Molière aren't calculations of this pair. They're the general screened Coulomb formulas that simulators of sputtering and implantation use, with the last two on Firsov's screening length, as in SDTrimSP's manual (Mutzke et al., report IPP 2019-02).", "numerical_checks": "A sample of 89 pairs was searched again, about twice as widely. Atoms with open d shells are the hardest to search, and there is one such atom in 39 of those pairs, and two in 14. Of the sample's 1845 distances, the second search was over 0.05 eV lower at 5 (at worst by 0.08 eV, for Mg–La at 2.2 Å, or 4% of its energy of 2.11 eV), and the first at 4 (at worst by 0.12 eV, for Br–Zr at 2 Å, or 7.1% of its energy of -1.67 eV). At 24 test geometries of 12 pairs, a much finer grid, exact integrals on the same density, and dropping fewer nearly dependent functions each moved r²SCAN's repulsion by at most 0.004 eV, and at most 0.7%.", "lab_check": "This sort of pair hasn't been checked against measurements, which we have only for pairs of noble gases. Pairs of noble gases missed our check against 26 curves of 14 pairs, which were fitted to the scattering of fast beams between 1954 and 1974, and mostly come from one review (Leonas, Sov. Phys. Usp. 15, 266 (1973)). At the middles of those curves, from 0.4 to 78 eV, r²SCAN's closest approach is off by a mean 5.4% (the mark was 5%, the signed mean is +3.7% and the worst 13%), CCSD(T)'s by 5.4% and the ZBL formula's by 9.7%. In its changes between pairs, of a mean 0.61 Å, r²SCAN is off by 21% (the mark was a third), with the right sign in 219 of the 222 over 0.1 Å.", "doubts": ["All the methods lack spin–orbit coupling, which is strong in Ir. In rough tests of six pairs with W, Pt, Pb or Bi (smeared r²SCAN without spin, in the double-zeta basis), it raised the repulsion by 8 to 48% at 2 to 5 eV, and moved it by up to 5% near 35 eV, and by at most 0.6% over 200 eV. So the last few eV are probably too low, and the free atom's spin needn't be the real one's.", "Some of these results are doubtful; see the notes after them."], "free_atoms_in_r²SCAN": {"Nb": {"spin": 5, "highest_filled_level_eV": -3.62}, "Ir": {"spin": 3, "highest_filled_level_eV": -5.71}}, "energies_eV": [{"distance_Å": 0.35, "r²SCAN": 10577.0, "LDA": 10551.9, "PBE0": 10571.3, "ωB97M-V": 10576.2, "Hartree–Fock": 10592.3, "ZBL": 11503.4, "Kr–C": 10281.2, "Molière": 11799.9}, {"distance_Å": 0.4, "r²SCAN": 7263.2, "LDA": 7241.9, "PBE0": 7258.1, "ωB97M-V": 7262.2, "Hartree–Fock": 7274.9, "MP2": 7268.5, "ZBL": 7900.2, "Kr–C": 6988.4, "Molière": 8391.1}, {"distance_Å": 0.45, "r²SCAN": 5074.2, "LDA": 5057.1, "PBE0": 5070.0, "ωB97M-V": 5073.2, "Hartree–Fock": 5082.3, "MP2": 5076.6, "CCSD(T)": 5078.6, "ZBL": 5580.0, "Kr–C": 4880.2, "Molière": 6091.4}, {"distance_Å": 0.5, "r²SCAN": 3585.8, "LDA": 3572.2, "PBE0": 3582.5, "ωB97M-V": 3584.9, "Hartree–Fock": 3590.5, "MP2": 3584.6, "CCSD(T)": 3586.7, "ZBL": 4031.7, "Kr–C": 3484.8, "Molière": 4489.7}, {"distance_Å": 0.6, "r²SCAN": 1922.7, "LDA": 1912.9, "PBE0": 1920.8, "ωB97M-V": 1922.2, "Hartree–Fock": 1927.1, "MP2": 1920.0, "CCSD(T)": 1922.2, "ZBL": 2218.5, "Kr–C": 1873.5, "Molière": 2519.1}, {"distance_Å": 0.7, "r²SCAN": 1106.7, "LDA": 1099.0, "PBE0": 1105.5, "ωB97M-V": 1106.5, "Hartree–Fock": 1111.2, "MP2": 1104.2, "CCSD(T)": 1106.5, "ZBL": 1286.9, "Kr–C": 1062.2, "Molière": 1456.9}, {"distance_Å": 0.8, "r²SCAN": 651.8, "LDA": 645.4, "PBE0": 650.9, "ωB97M-V": 651.5, "Hartree–Fock": 656.8, "MP2": 649.4, "CCSD(T)": 651.5, "ZBL": 776.5, "Kr–C": 625.5, "Molière": 860.6}, {"distance_Å": 0.9, "r²SCAN": 385.5, "LDA": 380.5, "PBE0": 384.9, "ωB97M-V": 385.3, "Hartree–Fock": 390.1, "MP2": 383.1, "CCSD(T)": 385.1, "ZBL": 483.5, "Kr–C": 378.5, "Molière": 516.6}, {"distance_Å": 1.0, "r²SCAN": 229.9, "LDA": 225.8, "PBE0": 229.5, "ωB97M-V": 229.8, "Hartree–Fock": 234.2, "MP2": 227.5, "CCSD(T)": 229.5, "ZBL": 309.1, "Kr–C": 233.7, "Molière": 314.0}, {"distance_Å": 1.1, "r²SCAN": 137.9, "LDA": 134.3, "PBE0": 137.6, "ωB97M-V": 137.8, "Hartree–Fock": 142.2, "MP2": 135.5, "CCSD(T)": 137.5, "ZBL": 202.3, "Kr–C": 146.4, "Molière": 192.8}, {"distance_Å": 1.2, "r²SCAN": 82.39, "LDA": 78.95, "PBE0": 82.19, "ωB97M-V": 82.33, "Hartree–Fock": 86.93, "MP2": 79.36, "CCSD(T)": 81.9, "ZBL": 135.1, "Kr–C": 92.81, "Molière": 119.3}, {"distance_Å": 1.3, "r²SCAN": 47.84, "LDA": 44.64, "PBE0": 47.7, "ωB97M-V": 47.97, "Hartree–Fock": 52.81, "MP2": 44.99, "CCSD(T)": 47.53, "ZBL": 91.99, "Kr–C": 59.35, "Molière": 74.39}, {"distance_Å": 1.4, "r²SCAN": 26.21, "LDA": 23.13, "PBE0": 26.19, "ωB97M-V": 26.47, "Hartree–Fock": 31.55, "MP2": 23.47, "CCSD(T)": 25.87, "ZBL": 63.7, "Kr–C": 38.22, "Molière": 46.65}, {"distance_Å": 1.5, "r²SCAN": 12.85, "LDA": 9.865, "PBE0": 12.95, "ωB97M-V": 13.27, "Hartree–Fock": 18.59, "MP2": 9.893, "CCSD(T)": 12.49, "ZBL": 44.81, "Kr–C": 24.77, "Molière": 29.4}, {"distance_Å": 1.6, "r²SCAN": 4.69, "LDA": 1.79, "PBE0": 4.913, "ωB97M-V": 5.273, "Hartree–Fock": 10.81, "MP2": 1.527, "CCSD(T)": 4.312, "ZBL": 31.96, "Kr–C": 16.12, "Molière": 18.62}, {"distance_Å": 1.8, "r²SCAN": -2.962, "LDA": -5.732, "PBE0": -2.547, "ωB97M-V": -2.085, "Hartree–Fock": 3.646, "MP2": -6.353, "CCSD(T)": -3.384, "ZBL": 16.85, "Kr–C": 6.919, "Molière": 7.547}, {"distance_Å": 2.0, "r²SCAN": -5.042, "LDA": -7.71, "PBE0": -4.503, "ωB97M-V": -4.02, "Hartree–Fock": 1.175, "MP2": -8.174, "CCSD(T)": -5.457, "ZBL": 9.235, "Kr–C": 3.007, "Molière": 3.098}], "closest_approach": {"about": "The turning point of a head-on collision with that energy in the centre-of-mass frame, by interpolating each method's energies.", "values": [{"energy_eV": 1, "distance_Å": {"r²SCAN": 1.669, "LDA": 1.614, "PBE0": 1.676, "ωB97M-V": 1.686, "MP2": 1.609, "CCSD(T)": 1.661, "ZBL": 2.817, "Kr–C": 2.268, "Molière": 2.257}, "formulas'_errors_in_%_of_r²SCAN's_distance": {"ZBL": 68.8, "Kr–C": 35.9, "Molière": 35.2}, "of_the_methods_but_Hartree–Fock": {"spread_in_%_of_r²SCAN's_distance": 4.6, "against_ZBL": "all stop the atoms closer together"}}, {"energy_eV": 3, "distance_Å": {"r²SCAN": 1.629, "LDA": 1.581, "PBE0": 1.634, "ωB97M-V": 1.641, "Hartree–Fock": 1.835, "MP2": 1.578, "CCSD(T)": 1.622, "ZBL": 2.401, "Kr–C": 2.001, "Molière": 2.007}, "formulas'_errors_in_%_of_r²SCAN's_distance": {"ZBL": 47.3, "Kr–C": 22.8, "Molière": 23.2}, "of_the_methods_but_Hartree–Fock": {"spread_in_%_of_r²SCAN's_distance": 3.9, "against_ZBL": "all stop the atoms closer together"}}, {"energy_eV": 10, "distance_Å": {"r²SCAN": 1.529, "LDA": 1.499, "PBE0": 1.531, "ωB97M-V": 1.535, "Hartree–Fock": 1.614, "MP2": 1.499, "CCSD(T)": 1.525, "ZBL": 1.973, "Kr–C": 1.713, "Molière": 1.737}, "formulas'_errors_in_%_of_r²SCAN's_distance": {"ZBL": 29.0, "Kr–C": 12.0, "Molière": 13.6}, "of_the_methods_but_Hartree–Fock": {"spread_in_%_of_r²SCAN's_distance": 2.4, "against_ZBL": "all stop the atoms closer together"}}, {"energy_eV": 30, "distance_Å": {"r²SCAN": 1.379, "LDA": 1.363, "PBE0": 1.378, "ωB97M-V": 1.38, "Hartree–Fock": 1.41, "MP2": 1.364, "CCSD(T)": 1.377, "ZBL": 1.619, "Kr–C": 1.456, "Molière": 1.496}, "formulas'_errors_in_%_of_r²SCAN's_distance": {"ZBL": 17.4, "Kr–C": 5.6, "Molière": 8.5}, "of_the_methods_but_Hartree–Fock": {"spread_in_%_of_r²SCAN's_distance": 1.3, "against_ZBL": "all stop the atoms closer together"}}, {"energy_eV": 100, "distance_Å": {"r²SCAN": 1.163, "LDA": 1.156, "PBE0": 1.162, "ωB97M-V": 1.163, "Hartree–Fock": 1.172, "MP2": 1.157, "CCSD(T)": 1.162, "ZBL": 1.278, "Kr–C": 1.183, "Molière": 1.237}, "formulas'_errors_in_%_of_r²SCAN's_distance": {"ZBL": 9.9, "Kr–C": 1.8, "Molière": 6.4}, "of_the_methods_but_Hartree–Fock": {"spread_in_%_of_r²SCAN's_distance": 0.6, "against_ZBL": "all stop the atoms closer together"}}, {"energy_eV": 300, "distance_Å": {"r²SCAN": 0.948, "LDA": 0.945, "PBE0": 0.948, "ωB97M-V": 0.948, "Hartree–Fock": 0.951, "MP2": 0.947, "CCSD(T)": 0.948, "ZBL": 1.007, "Kr–C": 0.948, "Molière": 1.009}, "formulas'_errors_in_%_of_r²SCAN's_distance": {"ZBL": 6.2, "Kr–C": -0.1, "Molière": 6.4}, "of_the_methods_but_Hartree–Fock": {"spread_in_%_of_r²SCAN's_distance": 0.3, "against_ZBL": "all stop the atoms closer together"}}, {"energy_eV": 1000, "distance_Å": {"r²SCAN": 0.719, "LDA": 0.718, "PBE0": 0.719, "ωB97M-V": 0.719, "Hartree–Fock": 0.72, "MP2": 0.718, "CCSD(T)": 0.719, "ZBL": 0.749, "Kr–C": 0.711, "Molière": 0.771}, "formulas'_errors_in_%_of_r²SCAN's_distance": {"ZBL": 4.2, "Kr–C": -1.1, "Molière": 7.3}, "of_the_methods_but_Hartree–Fock": {"spread_in_%_of_r²SCAN's_distance": 0.2, "against_ZBL": "all stop the atoms closer together"}}, {"energy_eV": 3000, "distance_Å": {"r²SCAN": 0.527, "LDA": 0.527, "PBE0": 0.527, "ωB97M-V": 0.527, "Hartree–Fock": 0.527, "MP2": 0.527, "CCSD(T)": 0.527, "ZBL": 0.548, "Kr–C": 0.523, "Molière": 0.569}, "formulas'_errors_in_%_of_r²SCAN's_distance": {"ZBL": 4.0, "Kr–C": -0.8, "Molière": 7.9}, "of_the_methods_but_Hartree–Fock": {"spread_in_%_of_r²SCAN's_distance": 0.1, "against_ZBL": "all stop the atoms closer together"}}]}, "momentum_transfer_cross_section": {"about": "The classical scattering integral of 1 − cos θ over the impact area, at that energy in the centre-of-mass frame, by our own quadrature. A calculated curve counts only where it's positive, so the pair's attraction is left out. The nuclear stopping is the energy that the moving atom loses to one at rest, integrated over the impact area, and so is that area times half its loss in a head-on collision. It's for the elements' mean masses, and leaves out electronic stopping.", "values": [{"energy_eV": 100, "area_Å²": {"r²SCAN": 4.79, "LDA": 4.72, "PBE0": 4.78, "ωB97M-V": 4.78, "MP2": 4.74, "CCSD(T)": 4.78, "ZBL": 5.9, "Kr–C": 4.98, "Molière": 5.38}, "formulas'_errors_in_%_of_r²SCAN's_area": {"ZBL": 23.2, "Kr–C": 4.1, "Molière": 12.3}, "nuclear_stopping": {"Nb on Ir": {"energy_in_the_laboratory_eV": 148, "eV_Å²": {"r²SCAN": 312.0, "ZBL": 384.0}}, "Ir on Nb": {"energy_in_the_laboratory_eV": 307, "eV_Å²": {"r²SCAN": 645.0, "ZBL": 795.0}}}}, {"energy_eV": 300, "area_Å²": {"r²SCAN": 3.27, "LDA": 3.25, "PBE0": 3.27, "ωB97M-V": 3.27, "MP2": 3.26, "CCSD(T)": 3.27, "ZBL": 3.73, "Kr–C": 3.28, "Molière": 3.66}, "formulas'_errors_in_%_of_r²SCAN's_area": {"ZBL": 14.0, "Kr–C": 0.2, "Molière": 12.0}, "nuclear_stopping": {"Nb on Ir": {"energy_in_the_laboratory_eV": 445, "eV_Å²": {"r²SCAN": 639.0, "ZBL": 729.0}}, "Ir on Nb": {"energy_in_the_laboratory_eV": 921, "eV_Å²": {"r²SCAN": 1320.0, "ZBL": 1510.0}}}}, {"energy_eV": 1000, "area_Å²": {"r²SCAN": 1.95, "LDA": 1.95, "PBE0": 1.95, "ωB97M-V": 1.95, "MP2": 1.95, "CCSD(T)": 1.95, "ZBL": 2.12, "Kr–C": 1.91, "Molière": 2.22}, "formulas'_errors_in_%_of_r²SCAN's_area": {"ZBL": 8.7, "Kr–C": -2.3, "Molière": 13.6}, "nuclear_stopping": {"Nb on Ir": {"energy_in_the_laboratory_eV": 1483, "eV_Å²": {"r²SCAN": 1270.0, "ZBL": 1380.0}}, "Ir on Nb": {"energy_in_the_laboratory_eV": 3069, "eV_Å²": {"r²SCAN": 2640.0, "ZBL": 2860.0}}}}, {"energy_eV": 3000, "area_Å²": {"r²SCAN": 1.09, "LDA": 1.09, "PBE0": 1.09, "ωB97M-V": 1.09, "MP2": 1.09, "CCSD(T)": 1.09, "ZBL": 1.18, "Kr–C": 1.07, "Molière": 1.27}, "formulas'_errors_in_%_of_r²SCAN's_area": {"ZBL": 7.9, "Kr–C": -2.0, "Molière": 16.3}, "nuclear_stopping": {"Nb on Ir": {"energy_in_the_laboratory_eV": 4450, "eV_Å²": {"r²SCAN": 2140.0, "ZBL": 2310.0}}, "Ir on Nb": {"energy_in_the_laboratory_eV": 9207, "eV_Å²": {"r²SCAN": 4420.0, "ZBL": 4770.0}}}}]}, "electronic_states": {"about": "In r²SCAN. The screening is the energy as a share of the bare nuclei's repulsion. The spin is the excess of electrons with one spin over those with the other, or 2S. Where S² is well over S(S + 1), the determinant mixes several spin states, and its spin needn't be the true ground state's. Other methods' spins are given where their lowest configuration's differs. A dipole is positive if the second atom's end is. The next configuration's energy is over the lowest's, and is given only where one that was run lies within 1 eV. It has to differ in its numbers of σ, π, δ or φ electrons, or of doubly filled orbitals.", "values": [{"distance_Å": 0.35, "screening": 0.0814, "electrons": "40 σ, 48 π, 24 δ, 6 φ", "spin": 0, "S²": 1.0, "highest_filled_level_eV": -4.09, "dipole_D": -0.83, "spin_in_other_methods": {"LDA": 2, "PBE0": 2, "ωB97M-V": 2, "Hartree–Fock": 2}, "next_configuration_eV": 0.67, "starts_tried": 24}, {"distance_Å": 0.4, "screening": 0.0639, "electrons": "42 σ, 48 π, 24 δ, 4 φ", "spin": 0, "S²": 0.26, "highest_filled_level_eV": -2.91, "dipole_D": -3.81, "next_configuration_eV": 0.45, "starts_tried": 21}, {"distance_Å": 0.45, "screening": 0.0502, "electrons": "42 σ, 50 π, 22 δ, 4 φ", "spin": 4, "S²": 6.01, "highest_filled_level_eV": -3.12, "dipole_D": -2.85, "next_configuration_eV": 0.52, "starts_tried": 22}, {"distance_Å": 0.5, "screening": 0.0394, "electrons": "43 σ, 50 π, 21 δ, 4 φ", "spin": 4, "S²": 6.01, "highest_filled_level_eV": -3.32, "dipole_D": -1.57, "next_configuration_eV": 0.26, "starts_tried": 36}, {"distance_Å": 0.6, "screening": 0.0254, "electrons": "43 σ, 50 π, 21 δ, 4 φ", "spin": 4, "S²": 6.01, "highest_filled_level_eV": -2.46, "dipole_D": -3.66, "spin_in_other_methods": {"LDA": 2, "PBE0": 2, "ωB97M-V": 2, "MP2": 2, "CCSD(T)": 2}, "next_configuration_eV": 0.17, "starts_tried": 21}, {"distance_Å": 0.7, "screening": 0.017, "electrons": "44 σ, 50 π, 20 δ, 4 φ", "spin": 4, "S²": 6.0, "highest_filled_level_eV": -3.53, "dipole_D": 0.84, "next_configuration_eV": 0.06, "starts_tried": 24}, {"distance_Å": 0.8, "screening": 0.0115, "electrons": "44 σ, 50 π, 20 δ, 4 φ", "spin": 2, "S²": 2.15, "highest_filled_level_eV": -4.39, "dipole_D": -3.84, "spin_in_other_methods": {"Hartree–Fock": 4}, "next_configuration_eV": 0.55, "starts_tried": 18}, {"distance_Å": 0.9, "screening": 0.00763, "electrons": "44 σ, 50 π, 20 δ, 4 φ", "spin": 2, "S²": 2.03, "highest_filled_level_eV": -4.15, "dipole_D": -4.01, "next_configuration_eV": 0.78, "starts_tried": 17}, {"distance_Å": 1.0, "screening": 0.00506, "electrons": "44 σ, 50 π, 20 δ, 4 φ", "spin": 2, "S²": 2.03, "highest_filled_level_eV": -4.05, "dipole_D": -4.18, "next_configuration_eV": 0.61, "starts_tried": 16}, {"distance_Å": 1.1, "screening": 0.00334, "electrons": "44 σ, 50 π, 20 δ, 4 φ", "spin": 2, "S²": 2.02, "highest_filled_level_eV": -3.98, "dipole_D": -4.33, "next_configuration_eV": 0.35, "starts_tried": 17}, {"distance_Å": 1.2, "screening": 0.00217, "electrons": "45 σ, 49 π, 20 δ, 4 φ", "spin": 0, "S²": 1.02, "highest_filled_level_eV": -3.83, "dipole_D": -2.38, "spin_in_other_methods": {"LDA": 2, "PBE0": 2, "ωB97M-V": 2, "Hartree–Fock": 4, "MP2": 2, "CCSD(T)": 2}, "next_configuration_eV": 0.01, "starts_tried": 31}, {"distance_Å": 1.3, "screening": 0.00137, "electrons": "45 σ, 48 π, 21 δ, 4 φ", "spin": 2, "S²": 2.0, "highest_filled_level_eV": -3.36, "dipole_D": -0.66, "next_configuration_eV": 0.17, "starts_tried": 35}, {"distance_Å": 1.4, "screening": 0.000807, "electrons": "45 σ, 48 π, 21 δ, 4 φ", "spin": 2, "S²": 2.01, "highest_filled_level_eV": -3.55, "dipole_D": -0.73, "next_configuration_eV": 0.55, "starts_tried": 32}, {"distance_Å": 1.5, "screening": 0.000424, "electrons": "45 σ, 48 π, 21 δ, 4 φ", "spin": 2, "S²": 2.01, "highest_filled_level_eV": -3.62, "dipole_D": -0.78, "next_configuration_eV": 0.85, "starts_tried": 34}, {"distance_Å": 1.6, "screening": 0.000165, "electrons": "45 σ, 48 π, 21 δ, 4 φ", "spin": 2, "S²": 2.01, "highest_filled_level_eV": -3.7, "dipole_D": -0.86, "next_configuration_eV": 0.72, "starts_tried": 31}, {"distance_Å": 1.8, "screening": -0.000117, "electrons": "45 σ, 48 π, 21 δ, 4 φ", "spin": 2, "S²": 2.01, "highest_filled_level_eV": -3.89, "dipole_D": -1.23, "next_configuration_eV": 0.29, "starts_tried": 33}, {"distance_Å": 2.0, "screening": -0.000222, "electrons": "45 σ, 48 π, 21 δ, 4 φ", "spin": 2, "S²": 2.03, "highest_filled_level_eV": -4.1, "dipole_D": -1.89, "spin_in_other_methods": {"MP2": 0, "CCSD(T)": 0}, "next_configuration_eV": 0.27, "starts_tried": 35}]}, "convergence_with_the_basis": [{"distance_Å": 0.5, "r²SCAN_eV": {"double_zeta": 3608.5, "triple_zeta": 3585.8, "quadruple_zeta": 3578.7}, "triple_over_quadruple_in_%": 0.2}, {"distance_Å": 1.0, "r²SCAN_eV": {"double_zeta": 232.0, "triple_zeta": 229.9, "quadruple_zeta": 227.9}, "triple_over_quadruple_in_%": 0.9}, {"distance_Å": 1.4, "r²SCAN_eV": {"double_zeta": 26.89, "triple_zeta": 26.21, "quadruple_zeta": 25.85}, "triple_over_quadruple_in_%": 1.4}, {"distance_Å": 1.6, "r²SCAN_eV": {"double_zeta": 5.029, "triple_zeta": 4.69, "quadruple_zeta": 4.561}, "triple_over_quadruple_in_%": 2.8}], "against_VASP": {"about": "How close VASP's PAW files can come. These are other runs than those above: r²SCAN without spin and with Fermi smearing of 0.3 eV, for the pair and its atoms, so that both codes treat spin and occupations alike. The values are free energies. VASP had its PBE-made files, a cubic box of 11 Å and the stated cutoff. Its error is against PySCF with all electrons, and includes those of its frozen cores, its overlapping spheres, its cutoff and its box, and that of PySCF's basis. The box's reached 3.5% in tests with Cs, at 3 eV. VASP's error is given as a percentage only where the all-electron repulsion is over 3 eV. A null is a run that didn't converge or finish, as VASP's may not where its spheres overlap far.", "values": [{"distance_Å": 1.1, "all_electrons_eV": 135.2, "VASP_eV": {"Nb_pv and Ir at 400 eV": 97.5, "Nb_sv and Ir at 400 eV": 88.47, "Nb_sv_GW and Ir_sv_GW at 900 eV": 143.6}, "error_in_%": {"Nb_pv and Ir at 400 eV": -27.9, "Nb_sv and Ir at 400 eV": -34.5, "Nb_sv_GW and Ir_sv_GW at 900 eV": 6.3}}, {"distance_Å": 1.2, "all_electrons_eV": 79.3, "VASP_eV": {"Nb_pv and Ir at 400 eV": 62.16, "Nb_sv and Ir at 400 eV": 56.59, "Nb_sv_GW and Ir_sv_GW at 900 eV": 85.31}, "error_in_%": {"Nb_pv and Ir at 400 eV": -21.6, "Nb_sv and Ir at 400 eV": -28.6, "Nb_sv_GW and Ir_sv_GW at 900 eV": 7.6}}, {"distance_Å": 1.3, "all_electrons_eV": 44.82, "VASP_eV": {"Nb_pv and Ir at 400 eV": 38.62, "Nb_sv and Ir at 400 eV": 34.88, "Nb_sv_GW and Ir_sv_GW at 900 eV": 48.17}, "error_in_%": {"Nb_pv and Ir at 400 eV": -13.8, "Nb_sv and Ir at 400 eV": -22.2, "Nb_sv_GW and Ir_sv_GW at 900 eV": 7.5}}, {"distance_Å": 1.4, "all_electrons_eV": 23.39, "VASP_eV": {"Nb_pv and Ir at 400 eV": 22.43, "Nb_sv and Ir at 400 eV": 19.41, "Nb_sv_GW and Ir_sv_GW at 900 eV": 24.9}, "error_in_%": {"Nb_pv and Ir at 400 eV": -4.1, "Nb_sv and Ir at 400 eV": -17.0, "Nb_sv_GW and Ir_sv_GW at 900 eV": 6.4}}, {"distance_Å": 1.5, "all_electrons_eV": 10.13, "VASP_eV": {"Nb_pv and Ir at 400 eV": 11.15, "Nb_sv and Ir at 400 eV": 8.798, "Nb_sv_GW and Ir_sv_GW at 900 eV": 10.66}, "error_in_%": {"Nb_pv and Ir at 400 eV": 10.1, "Nb_sv and Ir at 400 eV": -13.1, "Nb_sv_GW and Ir_sv_GW at 900 eV": 5.3}}, {"distance_Å": 1.6, "all_electrons_eV": 2.025, "VASP_eV": {"Nb_pv and Ir at 400 eV": 3.548, "Nb_sv and Ir at 400 eV": 1.849, "Nb_sv_GW and Ir_sv_GW at 900 eV": 2.164}}, {"distance_Å": 1.8, "all_electrons_eV": -5.568, "VASP_eV": {"Nb_pv and Ir at 400 eV": -4.512, "Nb_sv and Ir at 400 eV": -5.242, "Nb_sv_GW and Ir_sv_GW at 900 eV": -5.574}}, {"distance_Å": 2.0, "all_electrons_eV": -7.617, "VASP_eV": {"Nb_pv and Ir at 400 eV": -7.166, "Nb_sv and Ir at 400 eV": -7.434, "Nb_sv_GW and Ir_sv_GW at 900 eV": -7.616}}, {"distance_Å": 2.2, "all_electrons_eV": -7.435, "VASP_eV": {"Nb_pv and Ir at 400 eV": -7.25, "Nb_sv and Ir at 400 eV": -7.363, "Nb_sv_GW and Ir_sv_GW at 900 eV": -7.427}}, {"distance_Å": 2.4, "all_electrons_eV": -6.443, "VASP_eV": {"Nb_pv and Ir at 400 eV": -6.355, "Nb_sv and Ir at 400 eV": -6.411, "Nb_sv_GW and Ir_sv_GW at 900 eV": -6.433}}]}, "notes_on_the_results": {"doubts": ["At 2 Å a coupled-cluster amplitude is over 0.25, so one determinant describes the pair poorly, and MP2 and CCSD(T) are less sure there.", "At 1.5, 1.6, 1.8, 2 Å MP2 is over 1.5 eV and over 10% from CCSD(T), so its second order isn't enough there."]}, "run_times": ["a free atom's levels in PySCF, in r²SCAN and then Hartree–Fock, to choose its frozen core, 2 runs (1 atoms): 10 to 13 s each on 16 vCPUs (AMD EPYC).", "all-electron runs of a free atom in PySCF: a search of its configurations in r²SCAN, and then LDA, PBE0, ωB97M-V, Hartree–Fock, MP2 and CCSD(T), 2 runs (1 atoms): 170 to 357 s each on 16 vCPUs (AMD EPYC).", "all-electron runs of the pair at each distance in PySCF: a search of its configurations in r²SCAN, and then LDA, PBE0, ωB97M-V, Hartree–Fock, MP2 and CCSD(T) (2 atoms): 22,847 s on 32 vCPUs (AMD EPYC).", "a search of the pair's configurations, in all-electron Hartree–Fock in PySCF (2 atoms): 4,726 s on 32 vCPUs (AMD EPYC).", "all-electron runs of a free atom in PySCF, from each high-spin filling of its s and d orbitals: r²SCAN, LDA, PBE0, ωB97M-V, Hartree–Fock, MP2 and CCSD(T), 2 runs (1 atoms): 182 to 958 s each on 16 vCPUs (AMD EPYC).", "all-electron r²SCAN single points without spin in PySCF, of the pair and its atoms (2 atoms): 388 s on 16 vCPUs (AMD EPYC)."]}